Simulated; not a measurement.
{"formula": "RbMgAsI6", "space_group": "P312", "property": "refractive index and optical absorption", "method": {"name": "r²SCAN+rVV10 by independent particles, moved to HSE06's gap, without excitons, local fields, phonons or spin–orbit coupling", "program": "dft", "known_error": "In our tests on 54 crystals with direct gaps over 1.2 eV, it missed the refractive index measured below the gap by 3% on average, while Abbe numbers were about a quarter too high, and absorption near the edge was often only half the measured."}, "notes": ["If p, d or f levels of I form a band edge, spin–orbit coupling mixes them, which can brighten a weak or forbidden transition, though not one that parity forbids.", "The onsets share the error of HSE06's gap. In our tests on 150 semiconductors to which it gave 1 to 4 eV, HSE06 missed the measured gap by 0.3 eV on average, and was up to about 1 eV too narrow in ionic ones.", "Coordinates of k are in the reciprocal axes of the conventional cell.", "The remaining notes are on the crystal's structure and ground state.", "The gap of a halide in r²SCAN+rVV10 is typically 25 to 35% too narrow, by our tests.", "With spin–orbit coupling a gap in r²SCAN+rVV10 is usually too narrow, so it needn't be nearer the real one than the gap without."], "caution": "Some of these results are doubtful; see the notes after them.", "values": {"refractive_index_at_long_wavelengths": 2.25, "electronic_permittivity": 5.08, "refractive_index_at_589_nm": 2.46, "refractive_index_at_589_nm_by_polarisation": {"across c": 2.5, "along c": 2.38}, "birefringence_at_long_wavelengths": 0.073, "birefringence_at_589_nm": 0.12, "abbe_number": 6.9, "onset_of_direct_absorption_at_1_per_μm_eV": 3.25, "onset_above_band_gap_eV": 0.03, "onset_of_direct_absorption_at_10_per_μm_eV": 3.29, "direct_absorption_at_589_nm_per_μm": 0, "efficiency_of_an_ideal_solar_cell_0.5_μm_thick_by_direct_absorption_percent": 2.5}, "structure": {"cell": {"a": 7.432, "c": 7.933}, "sites": [["Rb", "1a", 0, 0, 0], ["Mg", "1d", "1/3", "2/3", 0.5], ["As", "1f", "2/3", "1/3", 0.5], ["I", "6l", 0.3695, 0.003, 0.7104]], "relaxed_in": "r²SCAN+rVV10", "starting_structure": "a calculated one from the Alexandria database"}, "ground_state": {"method": "r²SCAN+rVV10", "program": "dft", "energy_above_hull_meV_per_atom": 56, "magnetic_order": "none"}, "notes_on_the_results": {"notes": ["Every transition is moved up by 0.50 eV, which makes the least direct gap 3.25 eV, as in HSE06. The band gap in HSE06 is 3.22 eV, and without phonons nothing is absorbed between the two.", "The transition across r²SCAN+rVV10's least direct gap, at a point near k = (0.26, 0.26, 0.29), is weak: its Kane energy 2|p|²/m is 0.97 eV, as a mean over polarisations (1.4 across c and 0.08 along c). The first transition at that point whose mean Kane energy is 1 eV or more lies 0.30 eV higher. But absorption is strong just above that gap, so the transition across the least direct gap doesn't describe the edge.", "The polarisations' onsets lie close together: their spread, from where one reaches 1 per μm to where all do, is 0.02 eV.", "Up to 10 eV, the mean ε₂, smoothed by 0.1 eV, has peaks of 12 at 3.7 eV, 9.7 at 4.3 eV, 1.6 at 5.6 eV and 6.5 at 7.5 eV.", "Spin–orbit coupling, which is left out, narrows the least direct gap by 0.31 eV, and may move the onsets by as much. A solar cell's efficiency could be far from this one."]}, "run_times": {"this_property": ["HSE06 single point with band energies (9 atoms, 3×3×3 k-mesh, bands at 7 k-points): 71 s on 16 vCPUs (Intel Xeon).", "r²SCAN+rVV10 single point with independent-particle optics (9 atoms, 4×4×4 k-mesh, 131 bands, k·p interpolation between the k-points): 82 s on 4 vCPUs (Intel Xeon).", "r²SCAN+rVV10 single point with independent-particle optics (9 atoms, 4×4×4 k-mesh, 1 k-point for the optics, 25 empty bands): 52 s on 4 vCPUs (Intel Xeon).", "Together these used 28 vCPU-minutes."]}}